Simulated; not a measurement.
{"formula": "Ta2IrS6", "space_group": "C2/m", "property": "orbital make-up of the electronic states", "method": {"name": "r²SCAN+rVV10, with Löwdin's projections of the states", "program": "our DFT code", "known_error": "In our tests on 61 crystals, our DFT code and VASP agreed within 0.05 eV on a centre and 1 point on a share nine times in ten, but another choice of orbitals often changes a share by 10 to 60% of itself, and typically moves a centre by 0.1 eV, or by 0.3 for an early metal's d and 0.7 for a metal's p."}, "notes": ["Our DFT code projects the states on free atoms' orbitals, made orthogonal by Löwdin's method, and our own script averages over energy, so counts and shares are approximate.", "A shell's centre is the mean energy of the middle 80% of its filled states, over all its element's atoms, and its marks are the means around their 10% and 90% points. Its count includes its share of the bonds, so a formally empty shell has one too.", "Energies are from the Fermi level, and states are counted down to −12 eV, or −17 for Ta 5d and S 3p. A shell may have gaps between its marks, so its centre is a mean and needn't be a level. Weight in a distant band can pull a mark far out, and the centre too.", "Densities of states are of both spins, and are converged to about 5%, except beside narrow peaks and in dips. Those at the Fermi level are averaged over about 0.1 eV, so beside a steep edge they take in its tail.", "The rest of the states lies in shells that aren't named, such as most elements' outer s, or in no orbital, as between the atoms. Most metals' empty p shells aren't projected on, so their neighbours' counts and shares take in part of that weight.", "These states are calculated without spin–orbit coupling, which would split Ir 5d and Ta 5d."], "structure": {"cell": {"a": 12.259, "b": 3.413, "c": 9.673, "beta": 119.26}, "sites": [["Ir", "2a", 0, 0, 0], ["Ta", "4i", 0.3461, 0, 0.6925], ["S", "4i", -0.0063, 0, 0.247], ["S", "4i", 0.322, 0, 0.4143], ["S", "4i", 0.3443, 0, 0.9356]], "relaxed_in": "r²SCAN+rVV10", "starting_structure": "a calculated one from the Alexandria database"}, "values": {"filled_shells": {"Ir 5d": {"electrons_per_atom": 7.5, "centre_eV": -4.62, "lower_mark_eV": -7.0, "upper_mark_eV": -2.1}, "Ta 5d": {"electrons_per_atom": 3.7, "centre_eV": null, "lower_mark_eV": null, "upper_mark_eV": -1.5}, "S 3p": {"electrons_per_atom": 4.4, "centre_eV": -4.5, "lower_mark_eV": -6.9, "upper_mark_eV": -2.2}}, "states_at_the_fermi_level_per_eV_per_atom": 0.14, "mean_states_per_eV_per_atom_in_ranges_from_the_fermi_level": {"−1.5 to 0 eV": 0.13, "−0.3 to 0 eV": 0.15, "0 to 0.3 eV": 0.16, "0 to 1.5 eV": 0.73}, "shares_at_the_fermi_level_percent": {"Ta 5d": 62, "S 3p": 29, "Ir 5d": 5, "the rest": 5}, "states_at_the_fermi_level_per_eV_per_atom_of_its_element": {"Ir 5d": 0.059, "Ta 5d": 0.39, "S 3p": 0.06}}, "ground_state": {"method": "r²SCAN+rVV10", "program": "our DFT code", "energy_above_hull_meV_per_atom": 59, "magnetic_order": "none"}, "notes_on_the_results": {"notes": ["Part of Ta 5d lies far down, among the s bands, which pull its lower mark down to −11.5 eV, and can pull its centre too, which comes out at −4.97 eV, so neither is given as a value.", "Within 1.5 eV of the Fermi level the density of states, per eV and atom and averaged over about 0.1 eV, is highest (1.26) at +0.70 eV. Unaveraged, it is under 0.002, as in a gap or a very light band, from about −1.09 to −0.89 eV."]}, "run_times": {"this_property": ["Our DFT code, r²SCAN+rVV10 single point with density of states (9 atoms, 11×11×11 k-mesh, 21×21×21 k-mesh for the density of states): 1.9 min on 16 vCPUs (AMD EPYC)."]}}